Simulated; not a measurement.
{"formula": "InSiS3", "space_group": "P-31m", "property": "band gap", "method": {"name": "HSE06, without phonons or spin–orbit coupling, but for the values that name the coupling", "program": "dft", "known_error": "In our tests on 150 semiconductors to which it gave 1 to 4 eV, HSE06 missed the measured gap by 0.3 eV on average, and was up to about 1 eV too narrow in ionic ones."}, "notes": ["HSE06's band edges were sought on its k-mesh, at points where the ground state's bands lie at or near their edges, and where its own levels pointed to a narrower gap. So a place that symmetry doesn't fix is usually taken from those bands, and is only rough.", "Coordinates of k are in the reciprocal axes of the conventional cell."], "values": {"band_gap_eV": 2.11, "gap_type": "indirect", "valence_top_at": "near k = (0.36, 0.27, 0.18)", "conduction_bottom_at": "Γ", "least_direct_gap_eV": 2.93, "least_direct_gap_at": "near k = (0.44, 0.12, 0.22)", "band_gap_with_spin_orbit_eV": 2.12}, "structure": {"cell": {"a": 6.209, "c": 6.546}, "sites": [["In", "2c", "1/3", "2/3", 0], ["Si", "2e", 0, 0, 0.1721], ["S", "6k", 0.3324, 0, 0.2568]], "relaxed_in": "r²SCAN+rVV10", "starting_structure": "a calculated one from the Alexandria database"}, "ground_state": {"method": "r²SCAN+rVV10", "program": "dft", "energy_above_hull_meV_per_atom": 0, "band_gap_eV": 1.62, "magnetic_order": "none"}, "notes_on_the_results": {"notes": ["The gap with spin–orbit coupling is HSE06's, plus the 0.01 eV that the coupling adds to the gap in r²SCAN on this structure."]}, "run_times": {"this_property": ["HSE06 single point with band energies (10 atoms, 4×4×4 k-mesh, bands at 3 k-points): 32 s on 16 vCPUs (AMD EPYC).", "r²SCAN single point, 2 runs (10 atoms): 4 s (4×4×4 k-mesh) and 7 s (192 k-points) on 4 vCPUs (AMD EPYC).", "r²SCAN single point with band energies, 3 runs (10 atoms, 4×4×4 k-mesh): from 7 s (bands at 33 k-points) to 11 s (bands at 63 k-points) on 4 vCPUs (AMD EPYC), summing to 26 s.", "r²SCAN+SOC single point with band energies (10 atoms, 4×4×4 k-mesh, with a search for the band edges): 1.9 min on 16 vCPUs (AMD EPYC).", "Together these used 42 vCPU-minutes.", "Of these, the runs added for a study of the band edges with spin–orbit coupling used 33 vCPU-minutes."]}}